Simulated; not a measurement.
{"formula": "ScCl3", "space_group": "R-3", "property": "relaxed structure and ground state", "method": {"name": "PBE", "program": "VASP 6.6.1", "in_general": "The crystal is relaxed with density functional theory in VASP, a plane-wave PAW code, using PBE, a GGA functional, with spin. DFT starts from a learned potential's guess (PET-MAD or PET-OMat) where that lies near the starting structure, and from the starting structure too where the guess goes far. A few collinear magnetic orders are tried wherever a moment survives, and the relaxation keeps the starting symmetry unless such an order lowers it. All this is at 0 K, for perfectly ordered crystals, without zero-point energy, spin–orbit coupling, a Hubbard U or long-range dispersion forces. VASP gives the energies, forces and stresses, and our own optimiser moves the atoms and the cell, with the stress corrected for the finite cutoff."}, "structure": {"cell": {"a": 6.488, "c": 20.394}, "sites": [["Sc", "6c", 0, 0, 0.1667], ["Cl", "18f", 0.0001, 0.3684, 0.5701]], "relaxed_in": "PBE", "starting_structure": "a measured one from the Crystallography Open Database", "before_relaxation": {"space_group": "R-3", "cell": {"a": 6.378, "c": 17.79}, "sites": [["Sc", "6c", 0, 0, 0.1667], ["Cl", "18f", 0.001, 0.3457, 0.5791]]}}, "values": {"volume_Å3_per_atom": 30.98, "density_g_per_cm3": 2.03, "formation_energy_eV_per_atom": -2.171, "band_gap_eV": 3.91, "least_direct_gap_eV": 3.93, "magnetic_order": "none"}, "measured": ["Measured at 293 K: a = 6.378 Å and c = 17.790 Å (Acta Chemica Scandinavica, 1994; COD 1558410). The relaxed volume is 18.6% larger. In the measured cell, the relaxed fractional coordinates put every atom within 0.22 Å of its measured place."], "notes_on_the_results": {"notes": ["Relaxed ScCl₃: space group R-3, 8 atoms in the primitive cell, 30.98 Å³ per atom, 2.03 g/cm³", "Neighbours: Sc has 6 Cl at 2.51 Å [ScCl₆ octahedron, angles 83 to 96°]. Cl has 2 Sc at 2.51 Å (97° apart). The shortest Sc–Sc distance is 3.75 Å.", "The strongest bonds, judged by their lengths, form layers, and the shortest contact between those is Cl–Cl at 4.45 Å.", "Formation energy: −2.171 eV per atom, from hcp Sc (space group P6_3/mmc) and Cl₂ molecules.", "Magnetism: no moments survive from a start with parallel spins.", "Band gap (PBE): 3.91 eV, indirect, from the zone-boundary point k = (0, 0.5, 1) to a point near k = (0.52, −0.24, 0.13). The least direct gap is 3.93 eV, at a point near k = (0.48, 0, 0.13). Here k is in the reciprocal axes of the conventional cell."]}, "run_times": {"this_calculation": ["VASP, PBE single point (8 atoms, 25 k-points, spin-polarised, light settings): 29 s on 16 vCPUs (AMD EPYC).", "The learned potential PET-OMat, finite-difference Hessian to precondition DFT's relaxation, 3 runs (8 atoms): 9 to 10 s each on 4 vCPUs (AMD EPYC), summing to 29 s.", "VASP, PBE relaxation, 3 runs (8 atoms): from 70 s (25 k-points, 3 steps) to 2.2 min (25 k-points, 8 steps) on 16 vCPUs (AMD EPYC), summing to 4.9 min.", "VASP, PBE single point with band energies (8 atoms, 50 k-points, bands at 126 k-points): 1.7 min on 16 vCPUs (AMD EPYC).", "Together these used 1.9 vCPU-hours."]}}